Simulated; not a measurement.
{"formula": "Hf4AlC2", "space_group": "Cmcm", "property": "plasma frequency and Fermi velocity", "method": {"name": "r²SCAN", "program": "The DFT code and BoltzTraP2 26.3.1", "known_error": "In our tests on 28 metals, its plasma frequencies missed the measured ones by 13% in the median and were mostly too high, most of all in the magnets Fe and FeSn, at 1.7 and 2.6 times the measured."}, "notes": ["BoltzTraP2 interpolated the bands from 420 irreducible k-points. The sums over the Fermi surface are at 300 K, without spin–orbit coupling. The plasma frequency is Drude's, unscreened. All electrons are taken to have one mean free path λ, which isn't calculated. Correlations that make electrons heavier are left out."], "structure": {"cell": {"a": 3.369, "b": 11.249, "c": 11.782}, "sites": [["Hf", "4a", 0, 0, 0], ["Hf", "4c", 0, 0.4181, 0.25], ["Hf", "8f", 0, 0.2607, 0.6057], ["Al", "4c", 0, 0.1095, 0.25], ["C", "8f", 0, 0.3641, 0.0595]], "relaxed_in": "r²SCAN", "starting_structure": "a calculated one from the Alexandria database"}, "values": {"plasma_frequency_eV": 3.61, "rms_fermi_velocity_1e5_m_per_s": 4.53, "resistivity_times_mean_free_path_1e-16_ohm_m2": 17.8, "lowest_plasma_frequency_eV": 2.84, "highest_plasma_frequency_eV": 4.73, "resistivity_times_mean_free_path_along_best_axis_1e-16_ohm_m2": 10.9, "resistivity_times_mean_free_path_along_worst_axis_1e-16_ohm_m2": 26.6}, "ground_state": {"method": "r²SCAN", "program": "dft", "energy_above_hull_meV_per_atom": 69, "magnetic_order": "none"}, "notes_on_the_results": {"notes": ["The plasma frequency is 4.73 eV along a, 2.95 along c and 2.84 along b, with a root mean square of 3.61. On their own k-mesh, these sums have 0.39 states per eV and atom at the Fermi level.", "The resistivity times λ is 10.9 × 10⁻¹⁶ Ω m² along a, 25.6 along c and 26.6 along b, with a harmonic mean of 17.8."]}, "run_times": {"this_property": ["r²SCAN single point with band energies, 5 runs (14 atoms, 192 k-points): from 15 s (bands at 68 k-points) to 35 s (bands at 320 k-points) on 16 vCPUs (AMD EPYC), summing to 2.4 min.", "BoltzTraP2, band interpolation and Boltzmann transport, 3 runs (14 atoms, 7 bands): from 3 s (68 irreducible k-points) to 6 s (420 irreducible k-points) on 4 vCPUs (AMD EPYC), summing to 12 s.", "Together these used 39 vCPU-minutes."]}}